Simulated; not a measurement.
{"formula": "K3Ce2AcSe6", "space_group": "C2/m", "property": "magnetic ground state among collinear orders", "method": {"name": "r²SCAN+rVV10", "program": "dft", "known_error": "On compounds of Ce, Yb and the actinides in our tests, it told rightly whether a magnet has a net moment or is an antiferromagnet in 29 of 41, and gave moments to 30 of 43 that have no magnetic order."}, "notes": ["The moments are spins alone, and a site's is that within a sphere whose radius is about 0.4 of its atom's shortest bond.", "The values with spin–orbit coupling rest on a further run, with no atom moved and the spins started along c. All the others leave it out. A small change in Ce's spin doesn't show that the coupling matters little.", "r²SCAN leaves the 4f electron of trivalent Ce at the Fermi level, which can make an insulator a metal. A partly filled 4f shell has several states in r²SCAN, and a calculation can end in one that is up to 0.1 eV per atom above the lowest.", "The moment on Ce is the spin alone, without the orbital moment, which opposes the spin and is usually larger."], "caution": "Some of these results are doubtful; see the notes after them.", "values": {"magnetic_order": "antiferromagnetic", "kind_of_order_is_decided_in_this_method": false, "net_moment_μB_per_formula_unit": 0.0, "site_moments_μB": {"Ce": [1.02, -1.02]}, "with_spin_orbit": {"sizes_of_spin_moments_μB": {"Ce": 1.01}}, "without_it_on_the_same_k_points": {"sizes_of_spin_moments_μB": {"Ce": 1.02}}, "list_of_orders": [{"order": "the ground state's order (spins opposed in all of the Ce–Ce pairs at 4.43 Å and all at 7.97 Å)", "energy_meV_per_magnetic_atom": -0.5}, {"order": "spins opposed in all of the Ce–Ce pairs at 4.43 Å and none at 7.97 Å", "energy_meV_per_magnetic_atom": -0.5}, {"order": "spins opposed in 2/3 of the Ce–Ce pairs at 4.43 Å and all at 7.97 Å", "energy_meV_per_magnetic_atom": -0.2}, {"order": "spins opposed in 2/3 of the Ce–Ce pairs at 4.43 Å and none at 7.97 Å", "energy_meV_per_magnetic_atom": -0.2}, {"order": "parallel spins", "energy_meV_per_magnetic_atom": 0}]}, "structure": {"cell": {"a": 7.673, "b": 13.293, "c": 7.97, "beta": 108.78}, "sites": [["K", "2a", 0, 0, 0], ["K", "4g", 0, 0.3344, 0], ["Ce", "4h", 0, 0.1668, 0.5], ["Ac", "2d", 0, 0.5, 0.5], ["Se", "4i", 0.2294, 0, 0.7168], ["Se", "8j", 0.244, 0.3284, 0.7164]], "relaxed_in": "r²SCAN+rVV10", "starting_structure": "a calculated one from the Alexandria database"}, "ground_state": {"method": "r²SCAN+rVV10", "program": "dft", "energy_above_hull_meV_per_atom": 4}, "notes_on_the_results": {"notes": ["By their coarse meshes of k-points, the list's energies can be several meV off.", "The lowest orders that were compared lie within 1 meV per magnetic atom of each other, so in this method the crystal would order only below about 10 K, if at all, unless other pairs of spins couple more strongly.", "The magnetic order is undecided, since the lowest states are too close to rank with confidence. One of them has a net moment of 2.0 μB per formula unit, and the values are for another. Spins are opposed in all of the Ce–Ce pairs at 4.43 Å. The spins form alternating (010) layers, 2.2 to 4.4 Å apart.", "This is the lowest state found from 11 collinear starts. The list's distances and energies, per Ce, are from rougher runs with fewer k-points, on the structure relaxed from parallel spins. With the full k-points, and relaxed only where that promised a gain, this state lies 0.5 meV per Ce below parallel spins. Relaxing this order promised next to no gain, so its structure is the one to which the parallel start relaxed. The gap depends on the order: in r²SCAN+rVV10 and on the same k-points, another state, with a net moment of 2.0 μB per formula unit, has a gap that is 0.12 eV narrower. The list leaves out further states, from −0.2 up.", "Beside the open 4f shell of trivalent Ce, the gap in r²SCAN+rVV10 usually opens at the 4f levels, and one of this size was typically a third of HSE06's in our tests."]}}